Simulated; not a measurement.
{"formula": "Ca2Rh3IrP4", "space_group": "P-4m2", "property": "electric field gradients and quadrupole couplings", "method": {"name": "r²SCAN", "program": "dft", "known_error": "These runs use's own PAW data, which differ from the ground state's."}, "notes": ["The gradients are for atoms at rest. Vzz is the tensor's principal value of largest size. A coupling is the size of eQVzz/h, for the isotope's tabulated quadrupole moment Q (Stone, IAEA, INDC(NDS)-0833, 2021). A site's number counts its element's sites in the structure's order.", "Spin–orbit coupling is left out, which can move the gradients at and beside Ir. In our tests it moved some heavy elements' by next to nothing, and Bi's in Bi₂Se₃ by over half."], "structure": {"cell": {"a": 4.091, "c": 9.576}, "sites": [["Ca", "2g", 0, 0.5, 0.2612], ["Rh", "1a", 0, 0, 0], ["Rh", "2g", 0, 0.5, 0.6167], ["Ir", "1b", 0.5, 0.5, 0], ["P", "1c", 0.5, 0.5, 0.5], ["P", "1d", 0, 0, 0.5], ["P", "2g", 0, 0.5, 0.8632]], "relaxed_in": "r²SCAN", "starting_structure": "a calculated one from the Alexandria database"}, "values": {"sites": {"Ca": {"Vzz_1e21_V_per_m2": 0.31, "asymmetry": 0.71, "isotope": "43Ca", "quadrupole_coupling_size_MHz": 0.303, "highest_NQR_line_MHz": 0.061}, "Rh1": {"Vzz_1e21_V_per_m2": -3.92, "asymmetry": 0.0}, "Rh2": {"Vzz_1e21_V_per_m2": -4.19, "asymmetry": 0.06}, "Ir": {"Vzz_1e21_V_per_m2": -4.63, "asymmetry": 0.0, "Vzz_axis": "along c", "isotope": "191Ir", "quadrupole_coupling_size_MHz": 91.3, "highest_NQR_line_MHz": 45.6}, "P1": {"Vzz_1e21_V_per_m2": -4.86, "asymmetry": 0.0}, "P2": {"Vzz_1e21_V_per_m2": -4.7, "asymmetry": 0.0}, "P3": {"Vzz_1e21_V_per_m2": -2.51, "asymmetry": 0.21}}}, "ground_state": {"method": "r²SCAN", "program": "dft", "energy_above_hull_meV_per_atom": 88, "magnetic_order": "none"}, "notes_on_the_results": {"notes": ["By Löwdin's projections in the DFT code, Ir's d orbitals hold 8.07 electrons, and dxy + dx²−y² − (dxz + dyz)/2 − dz² is −0.19, with z along the axis of Vzz. These counts move charge from anions to cations, so they compare only between sites with like neighbours, and to about 0.03 electron. A positive imbalance makes Vzz more positive, but uneven p orbitals, which aren't counted, often outweigh it.", "The gradient at Ir is less sure than the known error says.", "At Ca, Rh1, Rh2, P1, P2 and P3, a coarser mesh of k-points may change the gradient by up to a quarter, or by 0.04 × 10²¹ V/m² where it is small."]}, "run_times": {"this_property": ["r²SCAN single point with electric field gradients (10 atoms, 2,352 k-points): 2.1 min on 4 vCPUs (Intel Xeon).", "r²SCAN single point with electric field gradients on a coarser k-mesh as a check (10 atoms, 1,152 k-points): 82 s on 4 vCPUs (Intel Xeon).", "r²SCAN single point (10 atoms, 576 k-points): 31 s on 4 vCPUs (AMD EPYC).", "Together these used 16 vCPU-minutes."]}}